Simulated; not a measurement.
{"formula": "LiBa2ReN4", "space_group": "P2_1/m", "property": "dielectric response", "method": {"name": "r²SCAN perturbation theory, at 0 K", "program": "dft", "known_error": "In our tests against measurements, in r²SCAN, electronic permittivities under 5, in transition metals' compounds, were typically 10% off (4 crystals), and static ones under 20 were 4% off (85, mostly measured at room temperature)."}, "notes": ["The indices and the reflectance, at normal incidence, hold well below the gap and above the vibrations, and the polarisability is by Clausius and Mossotti's relation. A single permittivity is a mean over directions, and the single index and the reflectance follow from the mean electronic permittivity. The principal indices are listed lowest first, and the birefringence is their spread.", "Tensors have x along a and y in the plane of a and b, and a Born tensor is that of the atom at its site's listed position, with a row for each direction of the field. An element's sites are numbered in the structure's order.", "The listed frequencies are harmonic, at Γ and transverse, with each degenerate set given once. Stability away from Γ wasn't calculated.", "The values leave out spin–orbit coupling.", "The remaining notes are on the crystal's structure and ground state.", "The gap in r²SCAN is typically 20 to 30% too narrow, by our tests."], "caution": "Some of these results are doubtful; see the notes after them.", "structure": {"cell": {"a": 6.54, "b": 6.002, "c": 7.485, "beta": 109.71}, "sites": [["Li", "2e", 0.15, 0.25, 0.3644], ["Ba", "2e", 0.6912, 0.25, 0.4217], ["Ba", "2e", 0.7647, 0.25, 0.946], ["Re", "2e", 0.2073, 0.25, 0.7861], ["N", "2e", 0.3727, 0.25, 0.0337], ["N", "2e", 0.3793, 0.25, 0.6343], ["N", "4f", 0.032, 0.0077, 0.7347]], "relaxed_in": "r²SCAN", "starting_structure": "a calculated one from the Materials Project"}, "values": {"static_permittivity": 13.5, "electronic_permittivity": 4.93, "ionic_permittivity": 8.55, "refractive_index": 2.22, "principal_refractive_indices": [2.206, 2.226, 2.23], "birefringence": 0.024, "reflectance_below_the_gap": 0.144, "electronic_polarisability_Å3_per_formula_unit": 18.7, "static_permittivity_tensor": [[12.6, 0, -0.4], [0, 14.1, 0], [-0.4, 0, 13.7]], "electronic_permittivity_tensor": [[4.88, 0, 0.03], [0, 4.96, 0], [0.03, 0, 4.96]], "born_charges_e": [{"site": "Li", "mean": 1.27, "tensor": [[1.02, 0, 0.08], [0, 1.39, 0], [-0.01, 0, 1.4]]}, {"site": "Ba1", "mean": 2.8, "tensor": [[2.51, 0, 0.36], [0, 2.68, 0], [0.06, 0, 3.22]]}, {"site": "Ba2", "mean": 2.47, "tensor": [[2.82, 0, -0.29], [0, 2.52, 0], [0.05, 0, 2.06]]}, {"site": "Re", "mean": 2.65, "tensor": [[2.55, 0, 0.08], [0, 2.82, 0], [0.26, 0, 2.6]]}, {"site": "N1", "mean": -2.2, "tensor": [[-1.66, 0, -0.61], [0, -1.36, 0], [-0.94, 0, -3.58]]}, {"site": "N2", "mean": -2.34, "tensor": [[-3.09, 0, 0.97], [0, -1.54, 0], [1.25, 0, -2.39]]}, {"site": "N3", "mean": -2.32, "tensor": [[-2.07, -0.8, -0.3], [-0.78, -3.25, -0.35], [-0.34, -0.36, -1.65]]}], "infrared_active_frequencies_cm-1": [66, 82, 112, 114, 137, 151, 167, 195, 229, 289, 341, 362, 370, 399, 450, 492, 500, 740, 826, 827, 974], "permittivity_that_each_adds": [0.4, 0.72, 1.86, 1.76, 0.64, 0.83, 0.23, 0.03, 0.01, 0.4, 0.21, 0.08, 0.12, 0.17, 0.02, 0.08, 0.18, 0.3, 0.28, 0.22, 0.01], "other_optical_frequencies_cm-1": [72, 73, 74, 90, 94, 117, 120, 129, 149, 198, 217, 232, 283, 357, 390, 396, 409, 442, 497, 500, 746, 814, 829, 969], "highest_polar_longitudinal_frequency_cm-1": 979}, "ground_state": {"method": "r²SCAN", "program": "dft", "energy_above_hull_meV_per_atom": 0, "magnetic_order": "none"}, "notes_on_the_results": {"notes": ["The k-mesh may be coarse for the vibrations. It wasn't refined further, since a small error in their forces would change the static permittivity by under 4%.", "Of the 8.55 that the ions add to the mean permittivity, 1.86 comes from the vibration at 112 cm⁻¹ (kinetic energy 60% Ba and 31% Re), 1.76 from that at 114 cm⁻¹ (49% Ba, 29% Re and 21% N) and 0.83 from that at 151 cm⁻¹ (59% Ba, 31% Re and 10% N). The lowest vibration that adds 0.1 or more is at 66 cm⁻¹ (88% Ba), and adds 0.40. The polar vibrations' mean frequency, weighted by what each adds and taken over inverse squares, is 122 cm⁻¹.", "The lowest optical vibration's kinetic energy is 88% Ba, and the highest one's 98% N.", "The structure's symmetry forbids piezoelectricity."]}, "run_times": {"this_property": ["r²SCAN DFPT Γ-point phonons, permittivity and Born charges with their ground state (16 atoms, 60 k-points, further k-points of its own for the field's response): 42 s on 16 vCPUs (AMD EPYC)."]}}